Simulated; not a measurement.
{"formula": "CaSnIrO6", "space_group": "P-31c", "property": "orbital make-up of the electronic states", "method": {"name": "r²SCAN, with Löwdin's projections of the states", "program": "our DFT code", "known_error": "In our tests on 61 crystals, our DFT code and VASP agreed within 0.05 eV on a centre and 1 point on a share nine times in ten, but another choice of orbitals often changes a share by 10 to 60% of itself, and typically moves a centre by 0.1 eV, or by 0.3 for an early metal's d and 0.7 for a metal's p."}, "notes": ["Our DFT code projects the states on free atoms' orbitals, made orthogonal by Löwdin's method, and our own script averages over energy, so counts and shares are approximate.", "A shell's centre is the mean energy of the middle 80% of its filled states, over all its element's atoms, and its marks are the means around their 10% and 90% points. Its count includes its share of the bonds, so a formally empty shell has one too.", "What a shell has below the lowest energy that is counted, as in the 2s bands of N, O and F, is left out, so its count can be short.", "Energies are from the valence-band top, and states are counted down to −12 eV, or −17 for Sn 5s. A shell may have gaps between its marks, so its centre is a mean and needn't be a level. Weight in a distant band can pull a mark far out, and the centre too.", "The shares of the highest filled and the lowest empty state are means over any states that are degenerate with them. Those within 0.3 eV can differ, since a flatter band nearby can outweigh that state.", "The rest of the states lies in shells that aren't named, such as most elements' outer s, or in no orbital, as between the atoms. Most metals' empty p shells aren't projected on, so their neighbours' counts and shares take in part of that weight.", "The empty d shell of Ca is projected on for the shares, and not for the counts.", "The d shell of Ca is wide enough to take in part of the neighbours' states, so its weight in the filled states can be too high.", "These states are calculated without spin–orbit coupling, which would split Ir 5d and Sn 5p.", "The remaining notes are on the crystal's structure and ground state.", "The magnetic orders were compared without spin–orbit coupling, which is strong on Ir, and can change which is lowest.", "r²SCAN can choose the wrong magnetic order, or give one to a crystal that really has none."], "caution": "The crystal's structure or ground state is in some doubt; see the notes after the results.", "values": {"filled_shells": {"Sn 5s": {"electrons_per_atom": 0.6, "centre_eV": -6.34, "lower_mark_eV": -7.4, "upper_mark_eV": -3.1}, "Sn 5p": {"electrons_per_atom": 0.8, "centre_eV": -4.33, "lower_mark_eV": -6.5, "upper_mark_eV": -1.8}, "Ir 5d": {"electrons_per_atom": 6.0, "centre_eV": -4.8, "lower_mark_eV": -6.8, "upper_mark_eV": -0.4}, "O 2p": {"electrons_per_atom": 4.9, "centre_eV": -2.88, "lower_mark_eV": -6.1, "upper_mark_eV": -0.9}}, "shares_within_0.3_eV_of_the_valence_band_top_percent": {"O 2p": 63, "Ir 5d": 33, "Ca 3d": 1, "Sn 5p": 1, "the rest": 2}, "shares_within_0.3_eV_of_the_conduction_band_bottom_percent": {"Ir 5d": 49, "O 2p": 43, "Sn 5s": 2, "Ca 3d": 2, "Sn 5p": 1, "the rest": 3}, "shares_of_the_highest_filled_state_percent": {"O 2p": 64, "Ir 5d": 33, "Ca 3d": 1, "the rest": 2}, "shares_of_the_lowest_empty_state_percent": {"Ir 5d": 51, "O 2p": 38, "Ca 3d": 3, "Sn 5s": 3, "Sn 5p": 1, "the rest": 2}}, "structure": {"cell": {"a": 5.291, "c": 9.866}, "sites": [["Ca", "2b", 0, 0, 0], ["Sn", "2c", "1/3", "2/3", 0.25], ["Ir", "2d", "2/3", "1/3", 0.25], ["O", "12i", 0.0196, 0.3752, 0.6412]], "relaxed_in": "r²SCAN", "starting_structure": "a calculated one from the Alexandria database"}, "ground_state": {"method": "r²SCAN", "program": "our DFT code", "energy_above_hull_meV_per_atom": 42, "magnetic_order": "antiferromagnetic", "kind_of_order_is_decided_in_this_method": false}, "notes_on_the_results": {"notes": ["The remaining notes are on the crystal's structure and ground state.", "The magnetic order is undecided, since the states that were compared may fill their orbitals differently.", "Without a U, the gap in r²SCAN of a compound with moments on an open d shell can be several times too narrow."]}, "run_times": {"this_property": ["Our DFT code, r²SCAN single point with density of states, 2 runs (36 atoms, 72 k-points, 396-point k-mesh for the density of states, spin-polarised): 2.0 to 2.4 min each on 16 vCPUs (AMD EPYC).", "Of these, the runs added for the analysis of the shells (methods run: r²SCAN) used 38 vCPU-minutes.", "Of these, the runs added for the analysis of the band edges (methods run: r²SCAN) used 32 vCPU-minutes.", "A calculation may also rest on runs that weren't added for it."]}}